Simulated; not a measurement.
{"formula": "KTl2SrBr5", "space_group": "Cmc2_1", "property": "orbital make-up of the electronic states", "method": {"name": "r²SCAN+rVV10, with Löwdin's projections of the states", "program": "our DFT code", "known_error": "In our tests on 61 crystals, our DFT code and VASP agreed within 0.05 eV on a centre and 1 point on a share nine times in ten, but another choice of orbitals often changes a share by 10 to 60% of itself, and typically moves a centre by 0.1 eV, or by 0.3 for an early metal's d and 0.7 for a metal's p."}, "notes": ["Our DFT code projects the states on free atoms' orbitals, made orthogonal by Löwdin's method, and our own script averages over energy, so counts and shares are approximate.", "A shell's centre is the mean energy of the middle 80% of its filled states, over all its element's atoms, and its marks are the means around their 10% and 90% points. Its count includes its share of the bonds, so a formally empty shell has one too.", "Energies are from the valence-band top, and states are counted down to −17 eV. A shell may have gaps between its marks, so its centre is a mean and needn't be a level. Weight in a distant band can pull a mark far out, and the centre too.", "The shares of the highest filled and the lowest empty state are means over any states that are degenerate with them. Those within 0.3 eV can differ, since a flatter band nearby can outweigh that state.", "The rest of the states lies in shells that aren't named, such as most elements' outer s, or in no orbital, as between the atoms. Most metals' empty p shells aren't projected on, so their neighbours' counts and shares take in part of that weight.", "The empty d shell of Sr is projected on for the shares, and not for the counts.", "The d shell of Sr is wide enough to take in part of the neighbours' states, so its weight in the filled states can be too high.", "These states are calculated without spin–orbit coupling, which would split Br 4p and Tl 6p.", "The remaining notes are on the crystal's structure and ground state.", "Without spin–orbit coupling, the gap in r²SCAN+rVV10 of a halide of Tl or Pb is typically about 10% too narrow.", "With spin–orbit coupling a gap in r²SCAN+rVV10 is usually too narrow, so it needn't be nearer the real one than the gap without."], "caution": "The crystal's structure or ground state is in some doubt; see the notes after the results.", "structure": {"cell": {"a": 4.467, "b": 19.394, "c": 15.277}, "sites": [["K", "4a", 0, 0.0517, 0], ["Tl", "4a", 0, 0.3667, 0.154], ["Tl", "4a", 0, 0.4279, 0.7942], ["Sr", "4a", 0, 0.2599, 0.406], ["Br", "4a", 0, 0.0117, 0.6849], ["Br", "4a", 0, 0.1094, 0.4537], ["Br", "4a", 0, 0.2148, 0.0379], ["Br", "4a", 0, 0.251, 0.7684], ["Br", "4a", 0, 0.4121, 0.3656]], "relaxed_in": "r²SCAN+rVV10", "starting_structure": "a calculated one from the Alexandria database"}, "values": {"filled_shells": {"K 3p": {"electrons_per_atom": 6.0, "centre_eV": -12.37, "lower_mark_eV": -12.7, "upper_mark_eV": -12.3}, "Tl 6s": {"electrons_per_atom": 2.0, "centre_eV": -3.55, "lower_mark_eV": -4.6, "upper_mark_eV": -0.4}, "Tl 6p": {"electrons_per_atom": 0.8, "centre_eV": null, "lower_mark_eV": null, "upper_mark_eV": -1.2}, "Br 4p": {"electrons_per_atom": 5.6, "centre_eV": -1.51, "lower_mark_eV": -2.5, "upper_mark_eV": -0.7}}, "shares_within_0.3_eV_of_the_valence_band_top_percent": {"Br 4p": 70, "Tl 6s": 26, "Tl 6p": 2, "Sr 4d": 1, "the rest": 1}, "shares_within_0.3_eV_of_the_conduction_band_bottom_percent": {"Tl 6p": 78, "Br 4p": 5, "Sr 4d": 2, "Tl 6s": 1, "the rest": 14}, "shares_of_the_highest_filled_state_percent": {"Br 4p": 65, "Tl 6s": 32, "Sr 4d": 2, "Tl 6p": 1, "the rest": 1}, "shares_of_the_lowest_empty_state_percent": {"Tl 6p": 81, "Br 4p": 5, "Sr 4d": 2, "the rest": 12}}, "ground_state": {"method": "r²SCAN+rVV10", "program": "our DFT code", "energy_above_hull_meV_per_atom": 75, "magnetic_order": "none"}, "notes_on_the_results": {"notes": ["Part of Tl 6p lies far down, among the s bands, which pull its lower mark down to −13.7 eV, and can pull its centre too, which comes out at −3.69 eV, so neither is given as a value.", "The highest energy at which K 3p holds most of the states is −12.24 eV, and the next band begins 2.15 eV above that.", "The remaining notes are on the crystal's structure and ground state.", "The crystal's relaxation moved far from the starting structure."]}, "run_times": {"this_property": ["Our DFT code, r²SCAN+rVV10 single point with density of states, 2 runs (18 atoms, 108 k-points, 676-point k-mesh for the density of states): 3.5 to 4.6 min each on 16 vCPUs (Intel Xeon).", "Of these, the runs added for the analysis of the shells (methods run: r²SCAN+rVV10) used 74 vCPU-minutes.", "Of these, the runs added for the analysis of the band edges (methods run: r²SCAN+rVV10) used 55 vCPU-minutes.", "A calculation may also rest on runs that weren't added for it."]}}